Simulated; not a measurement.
{"formula": "LaCr2CmO6", "space_group": "Pmc2_1", "property": "relaxed structure and formation energy", "method": {"name": "r²SCAN+U (U = 1 eV on Cr)", "program": "dft", "known_error": "On oxides and halides with a U in our tests, it missed measured formation enthalpies by 0.03 eV per atom and volumes by 1% on average."}, "notes": ["DFT took every step of the relaxation. No distortion of lower symmetry was looked for, except any that an order of spins or orbitals brings, so the crystal may be unstable against one.", "The values with spin–orbit coupling rest on a further run, with no atom moved and the spins started along c. All the others leave it out. With Pa to Cm we haven't tested the coupling's effect on the formation energy against measurement, and it can differ much between functionals and between programs.", "The hull is built from a list of measured and predicted phases of these elements, in the same method. Most of those were relaxed by a learned potential and then loosely by DFT, which in a few left the potential's cell as it was.", "The energies of the metals with a U, and of O₂, F₂ and Cl₂, each have a shift that is fitted to measured formation enthalpies.", "The density takes Cm's mass number as 247.", "A label such as O1 counts that element's sites, in the structure's order.", "Our list of phases has no other structure of this formula, so none was compared.", "Nearly all the compounds of Cm from which the hull is built are copies of like elements' compounds, so a missing competing phase is likelier than usual.", "Curium has no stable isotope, so this crystal is radioactive.", "In our tests on oxides, the gap in r²SCAN with a U missed measured ones by 0.5 eV on average, and was about as often too wide as too narrow.", "r²SCAN+U can choose the wrong magnetic order, or give one to a crystal that really has none."], "structure": {"cell": {"a": 7.744, "b": 5.456, "c": 5.515}, "sites": [["La", "2a", 0, 0.2428, 0], ["Cr", "4c", 0.253, 0.2484, 0.4661], ["Cm", "2b", 0.5, 0.2602, 0.9205], ["O", "2a", 0, 0.3203, 0.4542], ["O", "2b", 0.5, 0.1651, 0.488], ["O", "4c", 0.2133, 0.0383, 0.7541], ["O", "4c", 0.2961, 0.4631, 0.1799]], "relaxed_in": "r²SCAN+U (U = 1 eV on Cr)", "before_relaxation": {"source": "a guess, made by putting other elements into another crystal's structure, with its cell estimated from like compounds, by learned potentials and a fit to DFT's volumes", "space_group": "Pmc2_1", "cell": {"a": 7.744, "b": 5.442, "c": 5.518}, "sites": [["La", "2a", 0, 0.2417, 0], ["Cr", "4c", 0.2541, 0.2489, 0.4614], ["Cm", "2b", 0.5, 0.2607, 0.9111], ["O", "2a", 0, 0.3292, 0.4445], ["O", "2b", 0.5, 0.155, 0.491], ["O", "4c", 0.2098, 0.0454, 0.7567], ["O", "4c", 0.3033, 0.4571, 0.1695]]}}, "values": {"formation_energy_eV_per_atom": -3.129, "energy_above_hull_meV_per_atom": 3, "band_gap_eV": 2.87, "gap_is_direct": false, "least_direct_gap_eV": 2.9, "density_g_per_cm3": 8.35, "volume_Å3_per_atom": 11.65, "magnetic_order": "antiferromagnetic", "kind_of_order_is_decided_in_this_method": true, "net_moment_μB_per_formula_unit": 0.0, "formation_energy_with_spin_orbit_eV_per_atom": -3.121, "band_gap_with_spin_orbit_eV": 2.8, "dimensions_of_bonding": 3, "is_polar": true, "nearest_neighbours_Å": {"Cr–O": 1.97, "Cm–O": 2.35, "La–O": 2.4}, "neighbours": {"La": "10 O at 2.40 to 3.08 Å [2 more O at 3.31 Å]", "Cr": "6 O at 1.97 to 2.00 Å [CrO₆ octahedron]", "Cm": "8 O at 2.35 to 2.69 Å [2 more O at 3.16 to 3.17 Å]", "O1": "2 Cr at 2.00 Å (157° apart) and 4 La (2 at 2.40 to 2.54 and 2 at 3.04 to 3.08 Å)", "O2": "2 Cr at 1.97 Å (152° apart) and 2 Cm at 2.35 and 2.44 Å", "O3": "2 Cr at 1.98 Å (155° apart), 2 La at 2.41 and 2.65 Å and 1 Cm at 2.69 Å", "O4": "2 Cr at 1.99 Å (155° apart), 2 Cm at 2.40 and 2.56 Å and 1 La at 2.77 Å"}, "shortest_distances_of_other_pairs_Å": {"Cr–Cm": 3.15, "La–Cr": 3.23, "Cm–Cm": 3.8, "La–La": 3.82, "Cr–Cr": 3.82, "La–Cm": 3.9}, "lowest_mixture_of_other_formulas": [{"formula": "CrCmO3", "space_group": "Pnma", "share_of_atoms": 0.5, "formation_energy_eV_per_atom": -3.066, "structure_is_by_analogy": true}, {"formula": "LaCrO3", "space_group": "Pnma", "share_of_atoms": 0.5, "formation_energy_eV_per_atom": -3.199, "structure_is_from": "the Materials Project"}], "energy_above_that_mixture_meV_per_atom": 3}, "notes_on_the_results": {"notes": ["Through its 10 O, La shares faces with 2 La and 4 Cr, edges with 2 La, 4 Cr and 2 Cm, and corners with 4 La and 4 Cm. Through its 6 O, Cr shares faces with 2 La and 1 Cm, edges with 2 La and 2 Cm, and corners with 6 Cr (Cr–O–Cr 152 to 157°) and 1 Cm. Through its 8 O, Cm shares faces with 2 Cr, edges with 2 La, 4 Cr and 2 Cm, and corners with 4 La, 2 Cr and 2 Cm.", "The formation energy is relative to double hcp La, Cr's fitted energy, antiferromagnetic distorted double hcp Cm and O₂'s fitted energy.", "The relaxed crystal is itself among the listed phases, one built by analogy with a form of LaSmCr₂O₆.", "Occupations of the d shells' natural orbitals, out of 1 for each spin, with U = 1 eV on Cr: Cr, majority 0.98 × 3, 0.30 × 2 and minority 0.24 × 2, 0.11, 0.10 × 2.", "The band gap is indirect, from the zone-boundary point k = (0, 0.5, 0.5) to Γ. The least direct gap lies at the zone-boundary point k = (0, 0.5, 0.5). Here k is in the reciprocal axes of the conventional cell."]}, "run_times": {"relaxation_and_ground_state": ["r²SCAN+U single point, 15 runs (spin-polarised): from 77 s (20 atoms, 36 k-points, light settings) to 2.0 min (40 atoms, 18 k-points, light settings) on 4 vCPUs (Intel Xeon), summing to 26 min.", "r²SCAN+U single point, 18 runs (spin-polarised): from 13 s (40 atoms, 18 k-points, light settings) to 3.5 min (20 atoms, 200 k-points) on 16 vCPUs, summing to 15 min.", "r²SCAN+U relaxation, 4 runs (spin-polarised): from 86 s (20 atoms, 36 k-points, 7 steps) to 3.9 min (40 atoms, 18 k-points, 7 steps) on 16 vCPUs, summing to 9.2 min.", "r²SCAN+U single point with band energies, 3 runs (20 atoms, spin-polarised): from 54 s (24 k-points, bands at 13 k-points) to 4.0 min (200 k-points, bands at 147 k-points) on 16 vCPUs (Intel Xeon), summing to 7.5 min.", "r²SCAN+U+SOC single point with band energies (20 atoms, 24 k-points, bands at 13 k-points): 2.9 min on 16 vCPUs (Intel Xeon).", "Together these used 11 vCPU-hours."]}}